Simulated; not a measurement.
{"formula": "ZrTe2At2", "space_group": "P-1", "property": "relaxed structure and formation energy", "method": {"name": "r²SCAN+rVV10", "program": "our DFT code", "known_error": "On layered crystals in our tests, it missed measured formation enthalpies by 0.08 eV per atom and volumes by 1.9% on average."}, "notes": ["A learned potential took the relaxation's first steps, and DFT finished it. No distortion of lower symmetry was looked for, except any that an order of spins or orbitals brings, so the crystal may be unstable against one.", "The values with spin–orbit coupling rest on a further run, with no atom moved. All the others leave it out. In our tests on six compounds, our DFT code and VASP differed by 0.01 eV per atom on average in the coupling's effect on the formation energy.", "The hull is built from a list of measured and predicted phases of these elements, in the same method. Most of those were relaxed by a learned potential and then loosely by DFT, which in a few left the potential's cell as it was.", "A label such as Te1 counts that element's sites, in the structure's order.", "Our list of phases has no other structure of this formula, so none was compared.", "Nearly all the compounds of At from which the hull is built are copies of like elements' compounds, so a missing competing phase is likelier than usual.", "Spin–orbit coupling, left out unless a result names it, is strong in At. In our r²SCAN tests it raised four astatides' formation energies by 0.2 eV per At atom, lowered KAtF₄'s by as much, and narrowed the astatides' gaps by up to 0.9 eV.", "Astatine has no stable isotope, so this crystal is radioactive.", "Its two gaps alone don't show whether spin–orbit coupling has inverted the bands.", "Without spin–orbit coupling, a narrow gap in r²SCAN+rVV10 of a compound of Sb, Te, Hg or Tl can be too wide as well as too narrow.", "With spin–orbit coupling a gap in r²SCAN+rVV10 is usually too narrow, unless the bands are inverted, so it needn't be nearer the real one than the gap without."], "values": {"formation_energy_eV_per_atom": -0.715, "energy_above_hull_meV_per_atom": 16, "band_gap_eV": 0.83, "gap_is_direct": false, "least_direct_gap_eV": 0.87, "density_g_per_cm3": 6.83, "volume_Å3_per_atom": 37.25, "magnetic_order": "none", "formation_energy_with_spin_orbit_eV_per_atom": -0.647, "band_gap_with_spin_orbit_eV": 0.53, "least_direct_gap_with_spin_orbit_eV": 0.54, "dimensions_of_bonding": 2, "is_polar": false, "nearest_neighbours_Å": {"Te–Te": 2.7, "Zr–Te": 2.96, "Zr–At": 3.05}, "neighbours": {"Zr": "4 Te (2 at 2.96, 1 at 2.99 and 1 at 3.00 Å), 4 At at 3.05 to 3.21 Å and 1 Zr at 3.64 Å", "Te1": "1 Te at 2.70 Å and 2 Zr at 2.99 and 3.00 Å", "Te2": "1 Te at 2.70 Å and 2 Zr at 2.96 Å", "At1": "2 Zr at 3.05 and 3.19 Å (103° apart)", "At2": "2 Zr at 3.07 and 3.21 Å (104° apart)"}, "lowest_mixture_of_other_formulas": [{"formula": "ZrAt4", "space_group": "C2/c", "share_of_atoms": 0.5, "formation_energy_eV_per_atom": -0.785, "structure_is_by_analogy": true}, {"formula": "ZrTe5", "space_group": "Cmcm", "share_of_atoms": 0.3, "formation_energy_eV_per_atom": -0.573, "structure_is_from": "the Materials Project"}, {"formula": "ZrTe3", "space_group": "P2_1/m", "share_of_atoms": 0.2, "formation_energy_eV_per_atom": -0.831, "structure_is_from": "the Materials Project"}], "energy_above_that_mixture_meV_per_atom": 16}, "structure": {"cell": {"a": 7.592, "b": 7.757, "c": 8, "alpha": 67.93, "beta": 69.26, "gamma": 60.79}, "sites": [["Zr", "2i", 0.1316, 0.2303, 0.0023], ["Te", "2i", 0.0833, 0.5862, 0.6717], ["Te", "2i", 0.2608, 0.4674, 0.1141], ["At", "2i", 0.1765, 0.9848, 0.7567], ["At", "2i", 0.41, 0.8509, 0.2444]], "relaxed_in": "r²SCAN+rVV10", "before_relaxation": {"source": "a guess, made by putting other elements into another crystal's structure, with its cell estimated from like compounds, by learned potentials and a fit to DFT's volumes", "space_group": "P-1", "cell": {"a": 7.551, "b": 7.645, "c": 8.456, "alpha": 69.44, "beta": 70.58, "gamma": 60.55}, "sites": [["Zr", "2i", 0.1322, 0.2283, 0.0014], ["Te", "2i", 0.0697, 0.5814, 0.6899], ["Te", "2i", 0.2682, 0.4701, 0.0972], ["At", "2i", 0.175, 0.979, 0.763], ["At", "2i", 0.4106, 0.8519, 0.2377]]}}, "notes_on_the_results": {"notes": ["Through its 4 Te, Zr shares a face with 1 Zr. That count leaves out At.", "The strongest bonds, judged by their lengths, form layers, and the shortest contact between those is Te–At at 3.97 Å.", "The formation energy is relative to ω-Zr (lower in r²SCAN+rVV10 than its usual form), trigonal Te and solid At₂ (a calculated form, as the solid has never been made).", "The relaxed crystal is itself among the listed phases, one built by analogy with a form of ZrTe₂I₂.", "No moments survive from a start with parallel spins.", "The band gap is indirect, from a point near k = (0.39, 0.18, −0.27) to a point near k = (0.24, 0.14, −0.06). At their nearest, the two edges' k-points lie 0.25 Å⁻¹ apart. The least direct gap lies at a point near k = (0.4, 0.2, −0.2). Here k is in the reciprocal axes of the conventional cell."]}, "run_times": {"relaxation_and_ground_state": ["The learned potential PET-MAD, first guess at the structure, which DFT may not use (10 atoms): 10 s on 4 vCPUs (Intel Xeon).", "Our DFT code, r²SCAN+rVV10 single point, 2 runs (10 atoms): 18 s (192 k-points) and 57 s (3×3×3 k-mesh, spin-polarised) on 16 vCPUs.", "Our DFT code, r²SCAN+rVV10 single point (10 atoms, 48 k-points): 59 s on 4 vCPUs (Intel Xeon).", "Our DFT code, r²SCAN+rVV10 relaxation, 2 runs (10 atoms): 76 s (5×5×5 k-mesh, 2 steps) and 3.8 min (60 k-points, 23 steps) on 16 vCPUs.", "Our DFT code, r²SCAN+rVV10 single point with band energies, 3 runs (10 atoms, 4×4×4 k-mesh): from 10 s (bands at 15 k-points) to 61 s (bands at 204 k-points) on 16 vCPUs, summing to 93 s.", "Our DFT code, r²SCAN+rVV10+SOC single point with band energies, 2 runs (10 atoms, 48 k-points): 3.3 min (bands at 16 k-points) and 38 min (with a search for the band edges over many further k-points) on 16 vCPUs (Intel Xeon).", "Together these used 13 vCPU-hours."]}}